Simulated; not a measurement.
{"formula": "BiCu6O8", "space_group": "Fm-3m", "property": "Bader charges", "method": {"name": "r²SCAN+U (U = 3 eV on Cu), with Bader's analysis of the density", "program": "our DFT code", "known_error": "In our tests on over 100 crystals, our DFT code's and VASP's mean charges of an element differed by 0.01 e in the median, and by about 0.3 e at most, in perchlorates, where our DFT code's match a calculation with all the electrons."}, "notes": ["A Bader charge is not an oxidation state: in a salt it's usually smaller, and in an alloy it also counts how the atoms share the space.", "Our own script averages the atoms' charges, and gives any maximum of the density on a bond between two like atoms of a non-metal or metalloid to those atoms.", "Electrons between the atoms, as in an electride, count as an atom's unless the density has a maximum there.", "The values leave out spin–orbit coupling.", "The remaining notes are on the crystal's structure and ground state.", "r²SCAN+U can choose the wrong magnetic order, or give one to a crystal that really has none."], "caution": "The crystal's structure or ground state is in some doubt; see the notes after the results.", "structure": {"cell": {"a": 9.328}, "sites": [["Bi", "4a", 0, 0, 0], ["Cu", "24d", 0, 0.25, 0.25], ["O", "32f", 0.144, 0.144, 0.144]], "relaxed_in": "r²SCAN+U (U = 3 eV on Cu)", "starting_structure": "a calculated one, made by putting other elements into a structure from the Materials Project or the Crystallography Open Database and relaxing it with the learned potential PET-OMat"}, "values": {"mean_charges_e": {"Bi": 2.22, "Cu": 1.12, "O": -1.12}, "mean_basin_volumes_Å3": {"Bi": 14.2, "Cu": 14.2, "O": 12.1}}, "ground_state": {"method": "r²SCAN+U", "program": "our DFT code", "energy_above_hull_meV_per_atom": 64, "magnetic_order": "antiferromagnetic"}, "notes_on_the_results": {"notes": ["The basins leave out 3% of the cell, where the density is under 0.001 electrons per bohr³.", "The remaining notes are on the crystal's structure and ground state.", "In its magnetic order, a distortion strains the crystal by up to 0.3% and shifts atoms by up to 0.02 Å, which is averaged out in the structure that is given.", "The crystal comes out as a metal with its U, which suits insulators: a U favours moments, and an order of charges or orbitals that would open a gap can be missed."]}, "run_times": {"this_property": ["Our DFT code, r²SCAN+U single point with Bader charges (30 atoms, 216 k-points, spin-polarised): 92 s on 16 vCPUs (AMD EPYC)."]}}